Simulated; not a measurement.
{"material": "amorphous SiO₂/largely crystalline HfO₂ with an oxide layer of 50% In and 50% Na", "family": "dipole layers between amorphous silica and largely crystalline hafnia", "design": {"dopant": "Na", "codopant": "In", "share": 50}, "added_cations_1e14_per_cm2": {"In": 3.63, "Na": 3.63}, "method": "Learned potentials made this structure. NEP89 quenched the two films, and PET-MAD relaxed them, and then, with every mass set to 25 u, melted the middle of the stack at 5000 K, held it at 3200 K for 4.5 ps, cooled it to 1400 K in 9 ps and then to 100 K, and relaxed it. r²SCAN at 500 eV (PAW, Γ point, dipole correction) then relaxed it for up to 12 steps, towards 0.12 eV/Å. Atoms tagged 0 stayed where the potentials put them, and those tagged 2 moved as one body. The undoped stacks' and crystalline oxides' values were calculated beforehand in the DFT code, with the same PAW files. A threshold shift is the vacuum step of a blank, which is the same stack with a layer of HfO₂, less this stack's.", "check_against_measurements": "This method missed its check: for six elements, differences between mean shifts were 0.32 V off, where 0.25 was allowed and predicting no change gives 0.44. That supports a large change's direction, and not its size. The other quantities are unchecked. No measured shift was compared for In. No measured shift was compared for Na.", "limits": "There is no silicon channel, gate metal or fixed charge, and the layer was put at the interface by hand. The potentials have no explicit long-range electrostatics. PET-MAD's energies favour large dipoles more than r²SCAN's do, so it probably exaggerates differences between layers. The slab's free faces can set its gap. The melt's height is fixed by an assumed volume for each oxide, which the added thickness mostly repeats.", "note": "This is one small glass. Its step scatters from glass to glass by 0.6 to 1.2 V, depending on the layer, so only the mean of many is a prediction. A state's shares are as the DFT code divides it among the atoms, and another division would give other shares.", "zero_of_the_shifts": "The blank only adds HfO₂ to HfO₂, which should shift nothing, yet its vacuum step lies 0.26 ± 0.05 V from that of the stack with no layer, for an unknown cause. So the zero of these shifts is unsure by about that much, and those from the blank were mostly more negative than the measured ones.", "threshold_shift_of_all_cells_V": {"mean": -0.918, "standard_error": 0.085, "cells": 128, "mean_from_the_stack_with_no_layer": -0.653}, "r2SCAN": {"vacuum_step_hafnia_less_silica_eV": -0.363, "slab_gap_eV": 3.424, "highest_filled_state_shares": {"Si": 0.0, "O": 0.95, "Hf": 0.03, "In": 0.01, "Na": 0.01}, "lowest_empty_state_shares": {"Si": 0.03, "O": 0.55, "Hf": 0.05, "In": 0.3, "Na": 0.06}, "threshold_shift_V": -1.554, "largest_force_left_eV_per_angstrom": 0.12, "dopants": {"In": {"effective_coordination_number": 4.26, "oxygen_bond_angstrom": 2.096, "share_of_its_oxygens_on_Si": 0.29, "share_of_its_oxygens_on_Hf": 0.71}, "Na": {"effective_coordination_number": 3.39, "oxygen_bond_angstrom": 2.343, "share_of_its_oxygens_on_Si": 0.7, "share_of_its_oxygens_on_Hf": 0.3}}, "Si_O_Si_bridges": 45, "oxygens_on_one_Si": 6, "O_O_bonds": 0}, "structure_from_the_learned_potentials": {"cell_angstrom": [10.5, 10.5, 28.0], "elements": "Si Si O O Si O Si O O O O O Si O O O Si O O O O Si O O Si O O O O O Si O O O O O O Si O O Si O O O Si O O O O O O Si O Si O O O Si O Si Si O Si Si Si Si Si O Si O Si O O O O Hf O Hf O O Hf O O Hf Hf Hf O Hf Hf O Hf O O O O O O O O Hf Hf O O O Hf Hf O Hf O O O O O Hf O O Hf Hf O O O Hf O O O O O Hf O O O Hf Hf O O O O Hf Hf Hf O O O O In In In Na In O Na O O O O O O Na Na O", "tags": "1110110010101001010011110011100110001110111001110010000001111010000001102221222211111211211112222121222122122211211222111121112111222122112121211111111111111111", "positions_angstrom": [[9.699, 8.339, 11.245], [10.166, 4.357, 11.407], [9.608, 7.386, 9.933], [8.092, 8.083, 7.614], [0.198, 2.78, 8.93], [8.502, 8.044, 12.315], [3.524, 4.917, 7.64], [3.116, 3.634, 6.695], [2.301, 9.316, 10.45], [4.098, 6.416, 5.148], [4.128, 3.053, 11.146], [0.769, 2.7, 5.719], [1.778, 9.474, 12.032], [2.774, 8.664, 6.118], [2.64, 6.227, 7.281], [7.461, 1.488, 9.704], [5.498, 5.743, 5.78], [0.326, 4.077, 9.886], [1.29, 6.825, 5.192], [4.812, 10.078, 5.712], [4.702, 8.419, 9.933], [4.797, 3.517, 9.747], [0.515, 5.565, 11.982], [4.242, 0.431, 10.714], [6.309, 0.128, 5.906], [5.06, 5.32, 7.287], [5.709, 7.974, 12.436], [3.959, 6.28, 11.402], [3.588, 4.477, 9.182], [6.863, 2.955, 7.349], [2.055, 2.389, 6.675], [5.072, 2.191, 8.862], [2.876, 9.208, 13.135], [10.346, 6.828, 7.533], [1.585, 2.335, 8.233], [8.13, 5.674, 8.627], [0.905, 0.398, 12.155], [7.299, 0.961, 11.239], [6.112, 1.698, 12.044], [6.619, 6.899, 5.724], [10.088, 0.757, 11.233], [10.309, 1.566, 9.879], [6.583, 6.612, 10.531], [3.594, 10.123, 8.147], [2.75, 7.057, 5.887], [8.555, 4.719, 11.1], [6.248, 4.184, 9.918], [6.97, 9.877, 11.243], [6.418, 1.572, 5.147], [9.166, 7.465, 5.292], [8.709, 1.187, 12.014], [3.431, 10.082, 6.541], [10.021, 4.987, 5.782], [7.791, 7.989, 6.007], [2.642, 0.963, 6.177], [6.151, 4.342, 5.173], [6.517, 0.387, 7.491], [5.137, 7.249, 11.024], [0.623, 8.27, 12.051], [3.74, 9.723, 9.751], [4.489, 1.602, 11.829], [9.66, 3.036, 7.702], [7.416, 5.292, 10.067], [9.029, 7.041, 8.454], [10.364, 6.546, 5.922], [6.956, 3.012, 5.716], [6.589, 1.735, 8.377], [8.534, 3.008, 5.32], [9.867, 3.431, 6.127], [10.465, 3.015, 12.315], [7.095, 8.858, 12.496], [7.341, 9.453, 5.454], [5.856, 7.493, 22.847], [8.249, 9.242, 20.84], [3.049, 0.492, 22.794], [5.225, 4.183, 17.254], [5.527, 2.243, 21.036], [9.666, 0.489, 21.325], [5.856, 0.493, 22.847], [2.999, 9.244, 20.838], [0.136, 7.573, 17.664], [5.007, 0.404, 15.442], [1.675, 3.841, 18.428], [2.893, 2.274, 18.808], [0.021, 4.258, 17.257], [7.0, 9.242, 22.424], [1.576, 7.551, 19.097], [8.185, 2.117, 18.613], [4.414, 7.493, 21.32], [0.085, 4.078, 15.279], [2.722, 9.282, 18.715], [7.172, 1.499, 16.842], [6.884, 3.753, 18.499], [5.527, 5.742, 21.035], [2.998, 2.244, 20.838], [0.607, 0.489, 22.85], [2.998, 5.746, 20.838], [3.625, 1.497, 13.137], [8.297, 3.994, 22.799], [7.872, 5.653, 18.649], [1.752, 5.74, 22.425], [5.856, 3.994, 22.849], [0.277, 9.241, 21.037], [4.147, 9.27, 17.359], [7.001, 5.742, 22.425], [1.752, 2.24, 22.425], [9.266, 5.923, 17.21], [7.001, 2.242, 22.426], [0.606, 3.991, 22.853], [3.047, 3.992, 22.793], [6.861, 0.45, 19.081], [4.003, 5.807, 17.222], [8.248, 2.244, 20.841], [5.349, 7.499, 17.352], [4.101, 7.465, 19.152], [3.048, 7.493, 22.796], [9.664, 7.49, 21.325], [4.415, 3.994, 21.321], [4.12, 0.478, 19.247], [9.349, 4.071, 19.128], [6.516, 5.759, 17.047], [2.702, 5.798, 18.71], [0.276, 5.741, 21.038], [9.732, 0.593, 15.12], [1.669, 1.545, 15.665], [9.389, 7.592, 19.225], [0.276, 2.241, 21.04], [5.439, 0.408, 17.569], [4.131, 4.07, 19.168], [1.686, 0.701, 18.498], [0.608, 7.49, 22.85], [1.753, 9.239, 22.424], [9.664, 3.99, 21.326], [9.3, 9.248, 17.052], [8.297, 7.493, 22.8], [8.298, 0.491, 22.798], [6.685, 9.264, 17.04], [8.002, 9.239, 18.735], [4.416, 0.494, 21.322], [0.221, 0.418, 17.04], [5.526, 9.243, 21.034], [9.455, 0.391, 19.073], [8.248, 5.745, 20.84], [6.874, 7.484, 18.859], [7.817, 10.439, 15.569], [4.567, 9.223, 14.348], [3.692, 2.005, 15.157], [0.236, 5.998, 14.12], [0.169, 2.278, 14.298], [1.346, 9.136, 17.104], [2.572, 4.528, 11.74], [6.942, 9.562, 13.925], [4.288, 2.189, 17.352], [5.01, 7.564, 15.356], [1.278, 5.975, 17.146], [9.817, 2.283, 17.33], [4.753, 3.783, 15.342], [1.804, 6.828, 10.384], [5.075, 5.707, 14.179], [9.646, 9.808, 10.612]]}, "structure_after_r2SCAN": {"cell_angstrom": [10.5, 10.5, 28.0], "elements": "Si Si O O Si O Si O O O O O Si O O O Si O O O O Si O O Si O O O O O Si O O O O O O Si O O Si O O O Si O O O O O O Si O Si O O O Si O Si Si O Si Si Si Si Si O Si O Si O O O O Hf O Hf O O Hf O O Hf Hf Hf O Hf Hf O Hf O O O O O O O O Hf Hf O O O Hf Hf O Hf O O O O O Hf O O Hf Hf O O O Hf O O O O O Hf O O O Hf Hf O O O O Hf Hf Hf O O O O In In In Na In O Na O O O O O O Na Na O", "tags": "1110110010101001010011110011100110001110111001110010000001111010000001102221222211111211211112222121222122122211211222111121112111222122112121211111111111111111", "positions_angstrom": [[9.558, 8.448, 11.219], [10.148, 4.396, 11.334], [9.527, 7.459, 9.931], [8.092, 8.083, 7.614], [0.199, 2.806, 8.918], [8.362, 8.15, 12.291], [3.524, 4.917, 7.64], [3.116, 3.634, 6.695], [2.164, 9.335, 10.365], [4.098, 6.416, 5.148], [4.037, 3.01, 11.096], [0.769, 2.7, 5.719], [1.623, 9.515, 11.938], [2.774, 8.664, 6.118], [2.64, 6.227, 7.281], [7.465, 1.532, 9.694], [5.498, 5.743, 5.78], [0.307, 4.144, 9.816], [1.29, 6.825, 5.192], [4.812, 10.078, 5.712], [4.535, 8.317, 9.878], [4.774, 3.507, 9.742], [0.554, 5.515, 11.986], [4.197, 0.36, 10.668], [6.309, 0.128, 5.906], [5.06, 5.32, 7.287], [5.623, 7.964, 12.33], [3.949, 6.189, 11.433], [3.588, 4.486, 9.174], [6.863, 2.955, 7.349], [2.055, 2.389, 6.675], [5.066, 2.184, 8.853], [2.727, 9.176, 13.005], [10.346, 6.828, 7.533], [1.585, 2.335, 8.233], [8.13, 5.674, 8.627], [0.829, 0.45, 12.11], [7.224, 0.967, 11.201], [6.016, 1.692, 11.988], [6.619, 6.899, 5.724], [10.006, 0.887, 11.248], [10.252, 1.609, 9.846], [6.511, 6.611, 10.427], [3.594, 10.123, 8.147], [2.75, 7.057, 5.887], [8.54, 4.781, 11.078], [6.23, 4.158, 9.948], [6.86, 9.897, 11.113], [6.418, 1.572, 5.147], [9.166, 7.465, 5.292], [8.591, 1.224, 12.026], [3.431, 10.082, 6.541], [10.021, 4.987, 5.782], [7.791, 7.989, 6.007], [2.642, 0.963, 6.177], [6.151, 4.342, 5.173], [6.517, 0.387, 7.491], [5.069, 7.197, 10.972], [0.477, 8.311, 12.019], [3.644, 9.67, 9.725], [4.404, 1.556, 11.746], [9.66, 3.036, 7.702], [7.381, 5.297, 10.042], [9.029, 7.041, 8.454], [10.364, 6.546, 5.922], [6.956, 3.012, 5.716], [6.589, 1.735, 8.377], [8.534, 3.008, 5.32], [9.867, 3.431, 6.127], [10.365, 2.971, 12.139], [6.925, 8.924, 12.413], [7.341, 9.453, 5.454], [5.346, 7.922, 22.546], [7.739, 9.671, 20.538], [2.539, 0.921, 22.493], [4.747, 4.616, 16.962], [5.018, 2.672, 20.735], [9.156, 0.918, 21.024], [5.346, 0.922, 22.546], [2.489, 9.673, 20.536], [-0.351, 7.979, 17.367], [4.85, 0.873, 15.22], [1.189, 4.281, 18.141], [2.399, 2.694, 18.502], [-0.459, 4.693, 16.961], [6.49, 9.671, 22.123], [1.08, 7.948, 18.79], [7.724, 2.586, 18.341], [3.904, 7.922, 21.019], [-0.374, 4.479, 14.999], [2.25, 9.692, 18.407], [6.76, 1.965, 16.617], [6.388, 4.18, 18.227], [5.018, 6.171, 20.734], [2.488, 2.673, 20.537], [0.097, 0.918, 22.549], [2.488, 6.175, 20.537], [3.506, 1.391, 13.032], [7.787, 4.423, 22.498], [7.388, 6.078, 18.369], [1.242, 6.169, 22.124], [5.346, 4.423, 22.548], [-0.233, 9.67, 20.736], [3.665, 9.73, 17.01], [6.491, 6.171, 22.124], [1.242, 2.67, 22.124], [8.78, 6.333, 16.93], [6.491, 2.671, 22.124], [0.096, 4.42, 22.552], [2.537, 4.422, 22.492], [6.402, 0.878, 18.839], [3.521, 6.225, 16.927], [7.738, 2.673, 20.54], [4.88, 7.913, 17.09], [3.595, 7.92, 18.841], [2.538, 7.922, 22.495], [9.154, 7.919, 21.024], [3.905, 4.423, 21.02], [3.629, 0.901, 18.949], [8.85, 4.497, 18.838], [6.041, 6.176, 16.775], [2.208, 6.212, 18.401], [-0.234, 6.17, 20.737], [9.294, 0.978, 14.969], [1.35, 1.967, 15.466], [8.894, 7.993, 18.93], [-0.234, 2.67, 20.739], [5.007, 0.841, 17.356], [3.637, 4.491, 18.857], [1.201, 1.108, 18.268], [0.098, 7.92, 22.549], [1.243, 9.668, 22.123], [9.154, 4.419, 21.025], [8.813, 9.624, 16.804], [7.788, 7.922, 22.498], [7.788, 0.92, 22.496], [6.214, 9.687, 16.812], [7.514, 9.633, 18.464], [3.906, 0.923, 21.021], [-0.316, 0.79, 16.899], [5.017, 9.672, 20.733], [8.985, 0.808, 18.756], [7.738, 6.174, 20.539], [6.377, 7.893, 18.602], [7.326, 10.907, 15.323], [4.281, 9.673, 14.236], [3.347, 2.356, 14.918], [0.389, 6.374, 14.028], [-0.2, 2.616, 14.207], [0.861, 9.556, 16.838], [2.597, 4.463, 11.959], [6.66, 9.752, 13.756], [3.85, 2.609, 17.072], [4.638, 7.939, 15.116], [0.808, 6.403, 16.791], [9.387, 2.723, 17.074], [4.289, 4.202, 15.021], [1.79, 6.803, 10.483], [4.784, 6.154, 13.853], [9.548, 9.919, 10.61]]}, "run_times": ["melt and quench of 2 cells with the learned potential PET-MAD, 64 runs (160 atoms): 1,886 to 6,805 s each on 4 vCPUs (AMD EPYC, Intel Xeon).", "r²SCAN relaxation, 128 runs (160 atoms): 115 to 591 s each on 16 vCPUs (AMD EPYC, Intel Xeon).", "HSE06 single point, 4 runs (160 atoms): 429 to 851 s each on 16 vCPUs (AMD EPYC, Intel Xeon)."]}